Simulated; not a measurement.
{"formula": "V4GePN2", "space_group": "P-6m2", "property": "relaxed structure and formation energy", "method": {"name": "r²SCAN", "program": "dft", "known_error": "On magnetic metals in our tests, it missed measured formation enthalpies by 0.08 eV per atom and volumes by 2% on average. Its competing phases and elements may have used any of our builds. Put on one zero, their energies agreed within 0.13 meV per atom in nine of ten, but about one magnetic run in fifty ended in another state."}, "notes": ["A learned potential took the relaxation's first steps, and DFT finished it. No distortion of lower symmetry was looked for, except any that an order of spins or orbitals brings, so the crystal may be unstable against one.", "The hull is built from a list of measured and predicted phases of these elements, in the same method. Most of those were relaxed by a learned potential and then loosely by DFT, which in a few left the potential's cell as it was.", "In our tests the cohesive energies of 22 transition metals missed by 0.4 eV per atom on average, and a compound carries its elements' errors in proportion.", "The states at the Fermi level are averaged over about 0.1 eV.", "A label such as V1 counts that element's sites, in the structure's order.", "Our list of phases has no other structure of this formula, so none was compared.", "r²SCAN can give a metal moments that are too large, or that the real one lacks, and can choose the wrong order."], "values": {"formation_energy_eV_per_atom": -0.906, "energy_above_hull_meV_per_atom": 108, "cohesive_energy_eV_per_atom": 5.35, "band_gap_eV": 0.0, "states_at_fermi_level_per_eV_per_atom": 0.62, "unenhanced_sommerfeld_coefficient_mJ_per_K2_per_mol_of_atoms": 1.47, "density_g_per_cm3": 6.08, "volume_Å3_per_atom": 11.44, "magnetic_order": "antiferromagnetic", "kind_of_order_is_decided_in_this_method": true, "net_moment_μB_per_formula_unit": 0.0, "dimensions_of_bonding": 3, "is_polar": false, "nearest_neighbours_Å": {"V–N": 2.0, "V–P": 2.41, "V–Ge": 2.67}, "neighbours": {"V1": "3 N at 2.08 Å, 3 P at 2.41 Å and 10 V (3 at 2.73, 6 at 3.03 and 1 at 3.30 Å) [VN₃P₃ octahedron, angles 78 to 94°]", "V2": "3 N at 2.00 Å, 3 Ge at 2.67 Å and 9 V (3 at 2.73 and 6 at 3.03 Å)", "Ge": "6 V at 2.67 Å and 6 Ge at 3.03 Å", "P": "6 V at 2.41 Å", "N": "6 V (3 at 2.00 and 3 at 2.08 Å)"}, "lowest_mixture_of_other_formulas": [{"formula": "VN", "space_group": "P-6m2", "share_of_atoms": 0.492, "formation_energy_eV_per_atom": -1.355, "structure_is_from": "the Materials Project"}, {"formula": "V12P7", "space_group": "P-6", "share_of_atoms": 0.339, "formation_energy_eV_per_atom": -0.916, "structure_is_from": "the Materials Project"}, {"formula": "Ge", "share_of_atoms": 0.101}, {"formula": "V10Ge6N", "space_group": "P-31m", "share_of_atoms": 0.068, "formation_energy_eV_per_atom": -0.543, "structure_is_by_analogy": true}], "energy_above_that_mixture_meV_per_atom": 108}, "structure": {"cell": {"a": 3.028, "c": 11.527}, "sites": [["V", "2g", 0, 0, 0.3567], ["V", "2h", "1/3", "2/3", 0.1751], ["Ge", "1a", 0, 0, 0], ["P", "1d", "1/3", "2/3", 0.5], ["N", "2i", "2/3", "1/3", 0.2596]], "relaxed_in": "r²SCAN", "before_relaxation": {"source": "a calculated one from the Open Quantum Materials Database", "space_group": "P-6m2", "cell": {"a": 2.998, "c": 11.615}, "sites": [["V", "2g", 0, 0, 0.3546], ["V", "2h", "1/3", "2/3", 0.1746], ["Ge", "1a", 0, 0, 0], ["P", "1d", "1/3", "2/3", 0.5], ["N", "2i", "2/3", "1/3", 0.2593]]}}, "notes_on_the_results": {"notes": ["Through its 3 P and 3 N, V1 shares a face with 1 V, edges with 9 V, and corners with 9 V (V–N/P–V 137 to 177°). Through its 3 N, V2 shares edges with 3 V, and corners with 9 V (V–N–V 98 to 177°). That count leaves out Ge.", "The formation energy is relative to bcc V, diamond Ge, black P (measured enthalpies usually start from red P or else from white P, which lies higher) and N₂ molecules."]}, "run_times": {"relaxation_and_ground_state": ["The learned potential PET-OMat, first guess at the structure, which DFT may not use (8 atoms): 10 s on 4 vCPUs (AMD EPYC).", "r²SCAN single point (8 atoms, 128 k-points, spin-polarised): 39 s on 4 vCPUs (AMD EPYC).", "r²SCAN relaxation, 4 runs (spin-polarised): from 14 s (8 atoms, 1,280 k-points, 4 steps) to 30 s (16 atoms, 288 k-points, 6 steps) on 16 vCPUs, summing to 89 s.", "r²SCAN single point, 12 runs: from 8 s (8 atoms, 676 k-points, light settings) to 67 s (8 atoms, 1,280 k-points, spin-polarised) on 4 vCPUs, summing to 5.3 min.", "r²SCAN single point, 9 runs (16 atoms, spin-polarised): from 12 s (768 k-points) to 23 s (392 k-points, light settings) on 16 vCPUs (AMD EPYC), summing to 2.8 min.", "r²SCAN single point with band energies (16 atoms, 768 k-points, bands at 122 k-points, spin-polarised): 35 s on 16 vCPUs (AMD EPYC).", "Together these used 1.7 vCPU-hours."]}}